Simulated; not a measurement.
{"series": "Guests put into the same voids of amorphous MoN, in which only the guest changes", "guest": "Zn", "host": "amorphous MoN", "what": "One extra Zn atom, put in turn into each cell's roomiest void and the roomiest that lies 4.5 Å or more from that, and the lowest way that was found out of the place in which it comes to rest. That can be the site of a host atom, which it has pushed away. These are single hops, often uphill or with neighbours moving too, and not a path across the film.", "method": "Plane-wave PAW DFT in our DFT code, in neutral cells at the host's own lattice, with a Gaussian smearing of 0.1 eV and no vibrational terms. r²SCAN relaxed the atoms to about 0.025 eV/Å, and ran climbing-image elastic bands to 0.06, at the one k-point (¼, ¼, ¼) and without the program's default test that a top has only one unstable direction. Its energies are single points with a search for lower electronic states, on a shifted 2×2×2 mesh, with a smooth cutoff centred on 510 eV, and are extrapolated to no smearing. PBEsol and RPBE have the same structures, scaled to the host's volume in that functional, with no relaxation or search of their own, so a very low barrier can come out negative. They start from r²SCAN's state, or for a foreign guest from V to Ni afresh, with a moment on it.", "search": "The learned potential PET-MAD-S 1.6 let the guest fall, up to six times, to any lower state that it found within 2 Å or behind a barrier under 0.3 eV. It then pulled it in up to 16 directions until it rested in a well 2 Å or more away, and relaxed up to six of those paths. r²SCAN ran up to four of the lowest. From r²SCAN's start, another learned potential then made bands to up to 32 points around the guest, and r²SCAN ran up to three of the lowest. Where r²SCAN met a lower start, both searches proposed again from there, for up to six rounds in all. r²SCAN's lowest band from the last start that moves the guest 1.8 Å or more is given, with any that ends in a well preferred. In 3 of the voids a like guest's result pointed to a much lower path or site, so its path, or its whole structure with this guest in its place, was tried too, with more rounds from any lower start. ", "definitions": "The solution energy is the cell's with the guest, less the host's and that of an atom of the guest's element. Where the host relaxed to a lower state once the guest was taken out, that state is the reference (host_settled_by_eV). The barrier is the path's top over its start, and the top over the element is the sum of those two. Any settling of the glass along the path counts in its top and end. Where the guest's resting place includes the chief moves of a still lower state, which the same cell reached once a guest was taken out in another run, that one is the reference (host_settled_in_another_run_by_eV). An element's reference is its crystal, relaxed in each functional: hexagonal close-packed Zn. A rate is (kT/h) exp(−barrier/kT), with that prefactor assumed, for a guest that is already at the start. It ignores the hop back, and so is no rate of diffusion. Neighbours lie within 0.45 Å of the sum of the two covalent radii. Charges and volumes are Bader's, and are null where the program warned of unstable basins at or beside the guest, and for Be, whose charges proved erratic. Moments are Hirshfeld's, and in a host that is otherwise no magnet a small one on the cell alone may be an artefact. atoms_near lists those within 3.6 Å of the guest, by their x, y and z from it in Å. band is at the one k-point, and gives each image's distance of the guest from its start in Å, and its energy in eV. Of the other bands, an unfinished one was usually stopped as too high, so its top is no saddle, and one to no well ends under 0.05 eV below its top. band's_warnings are the program's own codes. estimated_change_at_a_relaxed_volume_eV comes from the pressures and the bulk modulus, and isn't included in any value.", "lab_check": "This missed its check. It rests on three loose measurements of Cu's activation energy, with a mark of 25% on average. The last probably includes the energy of solution, and our mean top over the element is 58% under it. We found no value that we could use for amorphous Ta–N, Ta–Si–N, Ti–Si–N, W–N or a carbide. In 32 scored cases in metallic glasses the same barrier was on average 53% off, and too low in all. So these single hops' barriers and rates shouldn't be taken for those of long-range diffusion. No solution energy was checked.", "known_errors": "Sites differ, so in nitrides and carbides a case's mean solution energy has a standard error of about 0.24 eV (34% of its typical size), and its mean barrier one of 0.23 eV (18%). In other hosts those are 0.16 eV (26%) and 0.18 eV (16%). A missed path leaves a barrier too high, and a missed site leaves a solution energy too high and usually its barrier too low. A settling of the glass that no run exposed counts as binding, and leaves a solution energy too low. The later rounds of the search lowered the first round's top by over 0.1 eV in 161 of 791 voids. In 5% of hops the motion across the top is chiefly the host's, so the barrier of the guest's own step may differ. In 15 cases, a search twice as hard from another seed moved 90 solution energies by a mean of 0.24 eV (31% of their mean size): 22 down and 14 up by over 0.1 eV, and at worst by 2.0. It moved 88 barriers by a mean of 0.29 eV (22% of their mean size): 22 down and 24 up by over 0.1 eV, and at worst by 2.5. It moved those 15 cases' mean barriers by a mean of 0.16 eV (12% of their mean size). Going from the one k-point to the mesh moved 1309 barriers of voids and vacancies by a mean of 0.05 eV (5% of their mean size), and a 3×3×3 mesh then moved 16 voids' barriers by a mean of 0.02 eV (1% of their mean size). VASP's r²SCAN, on the same structures, differed from 23 barriers by a mean of 0.005 eV (0.5% of their mean size). The test of a top's order left 13 voids' barriers unchanged, 12 of them in metallic glasses. Three more, in trial cells of nitrides, gave no comparison, as the repeat found a lower start. No larger cell was tried.", "the_host": {"cells": "3 periodic cells with no surface, chosen from four or five for a low energy and no strong Bragg peak, though so small a cell can be partly ordered or demixed. Learned potentials quenched them from the melt (NEP89, under 1 GPa, at about 400 K/ps; PET-MAD-S 1.6 at about 200 K/ps), with springs to keep hot anions from pairing. The learned PET-MAD-S 1.6 annealed each briefly and kept whichever of 430 or more local disturbances, swaps of unlike atoms among them, lowered it, and r²SCAN relaxed it to about zero stress. Such a glass can still settle further, and a deposited film can be more porous, less pure or crystalline.", "atoms_in_a_cell": {"Mo": 56, "N": 56}, "in_r²SCAN_without_spin": {"density_g_cm3": 7.95, "one_cell's_rough_bulk_modulus_GPa": 240, "states_at_the_Fermi_level_per_eV_and_atom": 0.39, "mean_Bader_charges_e": {"Mo": 1.4, "N": -1.4}}}, "over_the_voids": {"solution_energy_eV": {"count": 6, "r²SCAN's_range": [0.34], "r²SCAN's_standard_error": 0.1, "methods'_agreement_beyond_0.05_eV": {"on_each_member's_sign": {"agree": 6, "disagree": 0}, "on_each_pair's_order": {"agree": 11, "disagree": 1, "too_close_to_tell": 3}}}, "barrier_eV": {"count": 6, "r²SCAN's_range": [0.68, 1.52], "r²SCAN's_standard_error": 0.12, "methods'_agreement_beyond_0.05_eV": {"on_each_member's_sign": {"agree": 6, "disagree": 0}, "on_each_pair's_order": {"agree": 9, "disagree": 1, "too_close_to_tell": 5}}}, "top_over_the_element_eV": {"count": 6, "r²SCAN's_range": [1.17, 1.89], "r²SCAN's_standard_error": 0.12, "methods'_agreement_beyond_0.05_eV": {"on_each_member's_sign": {"agree": 6, "disagree": 0}, "on_each_pair's_order": {"agree": 13, "disagree": 1, "too_close_to_tell": 1}}}}, "voids": [{"cell": 1, "solution_energy_eV": {"PBEsol": 0.73, "RPBE": 1.24}, "barrier_eV": {"PBEsol": 1.0}, "top_over_the_element_eV": {"PBEsol": 1.73, "RPBE": 1.94}, "end_over_start_eV": {"PBEsol": 0.31, "RPBE": 0.49}, "log10_of_the_hop's_rate_per_s": {"100 °C": {"r²SCAN": 0.3, "PBEsol": -0.6, "RPBE": 3.3, "spread": 3.9}, "400 °C": {"r²SCAN": 6.2, "PBEsol": 5.6, "RPBE": 7.9, "spread": 2.3}}, "in_r²SCAN": {"start's_distance_from_the_void_Å": 0.6, "at_the_start": {"neighbours": {"Mo": {"count": 6, "shortest_Å": 2.54, "mean_Å": 2.91}, "N": {"count": 3, "shortest_Å": 1.96, "mean_Å": 2.0}}, "charge_e": 1.03, "volume_Å³": 9.9, "moment_μB": 0.0}, "host_atoms_displaced_over_1_Å_at_the_start": {}, "rise_in_the_cell's_pressure_on_insertion_GPa": 0.64, "estimated_change_at_a_relaxed_volume_eV": {"solution_energy": -0.01, "barrier": -0.06}, "at_the_top": {"neighbours": {"Mo": {"count": 5, "shortest_Å": 2.58, "mean_Å": 2.79}, "N": {"count": 4, "shortest_Å": 2.02, "mean_Å": 2.09}}, "charge_e": 0.99, "volume_Å³": 10.1, "moment_μB": 0.0, "atoms_near": "N 1.23 -1.48 0.59; N -2.04 0.15 0.23; N -0.21 1.95 -0.70; N -0.01 -0.76 -2.04; Mo 1.18 0.94 -2.09; Mo -1.55 -0.53 2.03; Mo -0.36 -2.73 0.39; N 2.36 1.51 -0.59; Mo -1.76 2.15 0.88; Mo 1.74 -1.83 -1.78; N 0.13 -0.34 3.08; N -2.17 -2.18 1.23; Mo 1.14 3.18 0.19; N 1.36 2.43 2.02; Mo -3.28 -0.25 -1.14"}, "moving_most_across_the_top": "N, 4.2 Å from the guest", "at_the_end": {"neighbours": {"Mo": {"count": 6, "shortest_Å": 2.7, "mean_Å": 2.87}, "N": {"count": 3, "shortest_Å": 1.97, "mean_Å": 2.09}}, "charge_e": 0.94, "volume_Å³": 10.6, "moment_μB": 0.0}, "jump_Å": 3.33, "neighbours_left_behind": 7, "other_atoms_that_moved_over_1_Å": ["N 1.8", "N 1.6", "Mo 1.3", "Mo 1.0"], "band": [[0.0, 0.0], [0.4, 0.69], [0.7, 0.75], [0.6, 0.1], [1.2, 0.34], [1.9, 0.95], [2.1, 0.69], [2.6, 0.38], [3.1, 0.09], [3.4, 0.13], [3.3, 0.6]], "band's_warnings": ["neb_end_point"], "other_bands'_tops_eV": ["1.73", "1.74", "2.13", "2.24 (unfinished)", "2.44 (unfinished)", "2.68 (unfinished)", "3.04 (unfinished)"], "moved_with_spin": false, "rise_in_the_cell's_pressure_from_start_to_top_GPa": 1.33}}, {"cell": 1, "solution_energy_eV": {"r²SCAN": 0.49, "PBEsol": 0.36, "RPBE": 0.8}, "barrier_eV": {"r²SCAN": 0.68, "RPBE": 0.63}, "top_over_the_element_eV": {"r²SCAN": 1.17, "PBEsol": 1.07, "RPBE": 1.43}, "end_over_start_eV": {"r²SCAN": 0.54, "PBEsol": 0.6, "RPBE": 0.52}, "log10_of_the_hop's_rate_per_s": {"100 °C": {"r²SCAN": 3.7, "PBEsol": 3.4, "RPBE": 4.4, "spread": 1.0}, "400 °C": {"r²SCAN": 8.1, "PBEsol": 7.9, "RPBE": 8.4, "spread": 0.5}}, "in_r²SCAN": {"start's_distance_from_the_void_Å": 1.6, "at_the_start": {"neighbours": {"Mo": {"count": 6, "shortest_Å": 2.6, "mean_Å": 2.8}, "N": {"count": 3, "shortest_Å": 1.95, "mean_Å": 2.06}}, "charge_e": 0.84, "volume_Å³": 11.0, "moment_μB": 0.0}, "host_atoms_displaced_over_1_Å_at_the_start": {}, "rise_in_the_cell's_pressure_on_insertion_GPa": 1.13, "estimated_change_at_a_relaxed_volume_eV": {"solution_energy": -0.02, "barrier": -0.01}, "at_the_top": {"neighbours": {"Mo": {"count": 5, "shortest_Å": 2.57, "mean_Å": 2.69}, "N": {"count": 3, "shortest_Å": 1.98, "mean_Å": 2.1}}, "charge_e": 0.86, "volume_Å³": 10.4, "moment_μB": 0.0, "atoms_near": "N 1.53 0.69 -1.05; N -2.08 -0.42 0.31; N 0.40 -1.93 0.92; N -0.26 2.35 0.66; Mo -2.05 1.49 -0.40; Mo 2.37 -0.97 0.40; Mo -1.39 -2.28 -0.19; Mo 0.58 2.43 -1.16; N -1.73 0.50 -2.14; Mo 0.43 -0.98 2.68; N -1.08 0.45 2.75; N 0.57 -0.68 -3.13; Mo 0.63 -2.41 -2.09; Mo -1.12 2.35 2.29; N -1.61 -2.24 -2.16; N 3.30 0.71 1.06"}, "moving_most_across_the_top": "the guest", "at_the_end": {"neighbours": {"Mo": {"count": 7, "shortest_Å": 2.53, "mean_Å": 2.84}, "N": {"count": 3, "shortest_Å": 1.91, "mean_Å": 2.13}}, "charge_e": 0.78, "volume_Å³": 10.1, "moment_μB": 0.0}, "jump_Å": 2.96, "neighbours_left_behind": 7, "other_atoms_that_moved_over_1_Å": [], "band": [[0.0, 0.0], [0.5, 0.19], [1.0, 0.47], [1.6, 0.6], [2.1, 0.69], [2.6, 0.58], [3.0, 0.49]], "other_bands'_tops_eV": ["0.69", "0.30 (to no well)", "2.20 (unfinished)"], "moved_with_spin": false, "rise_in_the_cell's_pressure_from_start_to_top_GPa": 0.24}}, {"cell": 2, "solution_energy_eV": {"PBEsol": 0.18, "RPBE": 0.59}, "barrier_eV": {"PBEsol": 0.67, "RPBE": 0.69}, "top_over_the_element_eV": {"PBEsol": 0.85, "RPBE": 1.29}, "end_over_start_eV": {"RPBE": 0.56}, "log10_of_the_hop's_rate_per_s": {"100 °C": {"r²SCAN": 1.1, "PBEsol": 3.8, "RPBE": 3.6, "spread": 2.7}, "400 °C": {"r²SCAN": 6.6, "PBEsol": 8.1, "RPBE": 8.0, "spread": 1.5}}, "host_settled_by_eV": {"r²SCAN": 0.25}, "in_r²SCAN": {"start's_distance_from_the_void_Å": 0.7, "at_the_start": {"neighbours": {"Mo": {"count": 6, "shortest_Å": 2.61, "mean_Å": 2.73}, "N": {"count": 2, "shortest_Å": 2.12, "mean_Å": 2.14}}, "charge_e": 0.44, "volume_Å³": 12.2, "moment_μB": 0.0}, "host_atoms_displaced_over_1_Å_at_the_start": {"N": 1}, "rise_in_the_cell's_pressure_on_insertion_GPa": 0.92, "estimated_change_at_a_relaxed_volume_eV": {"solution_energy": -0.02, "barrier": -0.03}, "at_the_top": {"neighbours": {"Mo": {"count": 6, "shortest_Å": 2.45, "mean_Å": 2.76}, "N": {"count": 1, "shortest_Å": 2.14, "mean_Å": 2.14}}, "charge_e": 0.12, "volume_Å³": 14.3, "moment_μB": 0.0}, "moving_most_across_the_top": "the guest", "at_the_end": {"neighbours": {"Mo": {"count": 7, "shortest_Å": 2.47, "mean_Å": 2.71}, "N": {"count": 1, "shortest_Å": 2.0, "mean_Å": 2.0}}, "charge_e": -0.03, "volume_Å³": 14.3, "moment_μB": 0.0}, "jump_Å": 2.14, "neighbours_left_behind": 4, "other_atoms_that_moved_over_1_Å": ["N 1.8"], "band": [[0.0, 0.0], [0.0, 0.39], [0.1, 0.63], [0.1, 0.53], [0.2, 0.32], [0.2, 0.32], [0.3, 0.53], [0.7, 0.71], [1.2, 0.85], [1.7, 0.73], [2.1, 0.61]], "other_bands'_tops_eV": ["1.38", "1.39 (unfinished)", "1.75 (unfinished)", "2.03 (unfinished)"], "moved_with_spin": false, "rise_in_the_cell's_pressure_from_start_to_top_GPa": 0.69}}, {"cell": 2, "solution_energy_eV": {"r²SCAN": 0.37, "PBEsol": 0.07, "RPBE": 0.64}, "barrier_eV": {"r²SCAN": 1.52, "PBEsol": 1.69, "RPBE": 1.39}, "top_over_the_element_eV": {"r²SCAN": 1.89, "PBEsol": 1.77, "RPBE": 2.02}, "end_over_start_eV": {"r²SCAN": 0.17, "PBEsol": 0.49, "RPBE": 0.19}, "log10_of_the_hop's_rate_per_s": {"100 °C": {"r²SCAN": -7.7, "PBEsol": -10.0, "RPBE": -5.8, "spread": 4.2}, "400 °C": {"r²SCAN": 1.8, "PBEsol": 0.5, "RPBE": 2.8, "spread": 2.3}}, "host_settled_in_another_run_by_eV": {"r²SCAN": 0.24}, "in_r²SCAN": {"start's_distance_from_the_void_Å": 1.0, "at_the_start": {"neighbours": {"Mo": {"count": 6, "shortest_Å": 2.52, "mean_Å": 2.77}, "N": {"count": 2, "shortest_Å": 2.01, "mean_Å": 2.05}}, "charge_e": 0.31, "volume_Å³": 13.8, "moment_μB": 0.0, "cell's_moment_μB": 0.8}, "host_atoms_displaced_over_1_Å_at_the_start": {"Mo": 1, "N": 1}, "rise_in_the_cell's_pressure_on_insertion_GPa": 1.65, "estimated_change_at_a_relaxed_volume_eV": {"solution_energy": -0.02, "barrier": -0.05}, "at_the_top": {"neighbours": {"Mo": {"count": 6, "shortest_Å": 2.41, "mean_Å": 2.71}, "N": {"count": 4, "shortest_Å": 1.93, "mean_Å": 2.1}}, "charge_e": 0.73, "volume_Å³": 10.4, "moment_μB": 0.0, "cell's_moment_μB": 0.5, "atoms_near": "N 1.53 -1.18 0.14; N -2.01 0.60 -0.20; N -0.77 -0.42 1.95; N -0.27 2.21 0.06; Mo -0.63 1.35 -1.89; Mo -0.23 1.57 2.07; Mo 0.05 -2.26 1.48; N -1.13 -2.44 -0.26; Mo 2.36 0.11 1.39; Mo 0.55 -2.40 -1.40; Mo 2.51 -0.29 -1.51; Mo -2.80 -0.21 1.60; Mo -2.23 2.69 -0.32"}, "moving_most_across_the_top": "the guest", "at_the_end": {"neighbours": {"Mo": {"count": 7, "shortest_Å": 2.66, "mean_Å": 2.81}, "N": {"count": 4, "shortest_Å": 2.05, "mean_Å": 2.15}}, "charge_e": 0.83, "volume_Å³": 9.7, "moment_μB": 0.0, "cell's_moment_μB": 0.7}, "jump_Å": 5.45, "neighbours_left_behind": 8, "other_atoms_that_moved_over_1_Å": ["N 1.2", "Mo 1.1"], "band": [[0.0, 0.0], [0.1, 0.58], [0.1, 0.63], [0.1, 0.31], [1.1, 0.98], [2.2, 1.43], [3.1, 1.34], [4.1, 0.66], [5.2, -0.21], [5.3, 0.32], [5.5, 0.13]], "band's_warnings": ["neb_end_point"], "other_bands'_tops_eV": ["1.43", "2.97 (unfinished)", "4.54 (unfinished)"], "proposed_paths_that_gave_no_band": 1, "moved_with_spin": false, "rise_in_the_cell's_pressure_from_start_to_top_GPa": 0.84}}, {"cell": 3, "doubts": ["Some of these results are doubtful; see the notes after them."], "solution_energy_eV": {"r²SCAN": 0.34, "PBEsol": 0.19, "RPBE": 0.64}, "barrier_eV": {"r²SCAN": 1.07, "PBEsol": 1.03, "RPBE": 0.99}, "top_over_the_element_eV": {"r²SCAN": 1.41, "PBEsol": 1.22, "RPBE": 1.64}, "end_over_start_eV": {"r²SCAN": 0.87, "PBEsol": 0.86, "RPBE": 0.87}, "log10_of_the_hop's_rate_per_s": {"100 °C": {"r²SCAN": -1.6, "PBEsol": -1.0, "RPBE": -0.5, "spread": 1.1}, "400 °C": {"r²SCAN": 5.1, "PBEsol": 5.4, "RPBE": 5.7, "spread": 0.6}}, "host_settled_by_eV": {"r²SCAN": 0.55}, "in_r²SCAN": {"start's_distance_from_the_void_Å": 2.0, "at_the_start": {"neighbours": {"Mo": {"count": 5, "shortest_Å": 2.8, "mean_Å": 2.95}, "N": {"count": 3, "shortest_Å": 1.91, "mean_Å": 1.93}}, "charge_e": 1.11, "volume_Å³": 10.0, "moment_μB": 0.0}, "host_atoms_displaced_over_1_Å_at_the_start": {"Mo": 2, "N": 3}, "rise_in_the_cell's_pressure_on_insertion_GPa": 1.38, "estimated_change_at_a_relaxed_volume_eV": {"solution_energy": -0.07, "barrier": -0.03}, "at_the_top": {"neighbours": {"Mo": {"count": 4, "shortest_Å": 2.64, "mean_Å": 2.76}, "N": {"count": 3, "shortest_Å": 1.94, "mean_Å": 1.96}}, "charge_e": 0.89, "volume_Å³": 10.8, "moment_μB": 0.0, "cell's_moment_μB": 0.4}, "moving_most_across_the_top": "N, 1.9 Å from the guest", "at_the_end": {"neighbours": {"Mo": {"count": 5, "shortest_Å": 2.62, "mean_Å": 2.71}, "N": {"count": 3, "shortest_Å": 2.05, "mean_Å": 2.05}}, "charge_e": 0.71, "volume_Å³": 10.8, "moment_μB": 0.0}, "jump_Å": 2.61, "neighbours_left_behind": 5, "other_atoms_that_moved_over_1_Å": ["Mo 1.4"], "band": [[0.0, 0.0], [0.7, 0.16], [0.9, 0.32], [0.9, 0.67], [1.2, 0.8], [1.5], [1.7, 1.14], [1.9, 1.16], [2.2, 1.12], [2.5, 0.96], [2.6, 0.92]], "other_bands'_tops_eV": ["3.49 (unfinished)"], "moved_with_spin": false, "rise_in_the_cell's_pressure_from_start_to_top_GPa": 0.38}, "notes_on_the_results": {"doubts": ["The host settled by 0.6 eV around this guest, so its cell is no longer quite the one that other guests met."]}}, {"cell": 3, "solution_energy_eV": {"r²SCAN": 0.84, "RPBE": 1.07}, "barrier_eV": {"PBEsol": 0.69, "RPBE": 0.77}, "top_over_the_element_eV": {"r²SCAN": 1.71, "PBEsol": 1.62, "RPBE": 1.83}, "end_over_start_eV": {"r²SCAN": 0.52, "PBEsol": 0.54, "RPBE": 0.49}, "log10_of_the_hop's_rate_per_s": {"100 °C": {"r²SCAN": 1.1, "PBEsol": 3.6, "RPBE": 2.5, "spread": 2.5}, "400 °C": {"r²SCAN": 6.6, "PBEsol": 8.0, "RPBE": 7.4, "spread": 1.4}}, "host_settled_in_another_run_by_eV": {"r²SCAN": 0.25}, "in_r²SCAN": {"start's_distance_from_the_void_Å": 0.4, "at_the_start": {"neighbours": {"Mo": {"count": 6, "shortest_Å": 2.75, "mean_Å": 2.88}, "N": {"count": 3, "shortest_Å": 1.91, "mean_Å": 2.03}}, "charge_e": 1.03, "volume_Å³": 9.7, "moment_μB": 0.0, "atoms_near": "N 0.23 -1.90 0.05; N 1.00 1.70 -0.28; N -1.64 0.88 -1.13; N -0.81 1.41 1.77; N 1.23 -0.21 -2.33; Mo -0.81 2.63 0.02; Mo 1.23 1.79 1.70; N 2.66 -0.57 0.52; Mo 2.10 -1.49 -1.23; Mo -2.44 -0.98 -1.14; N -2.66 -0.71 0.88; Mo -1.14 -1.65 2.11; N -1.04 -1.67 -2.47; Mo 1.03 1.91 -2.30; Mo -0.79 0.34 -3.12; Mo -0.07 -3.21 -1.41; Mo 2.41 -1.26 2.24"}, "host_atoms_displaced_over_1_Å_at_the_start": {"N": 3}, "rise_in_the_cell's_pressure_on_insertion_GPa": 1.48, "estimated_change_at_a_relaxed_volume_eV": {"solution_energy": -0.08, "barrier": 0.0}, "at_the_top": {"neighbours": {"Mo": {"count": 4, "shortest_Å": 2.58, "mean_Å": 2.86}, "N": {"count": 4, "shortest_Å": 1.9, "mean_Å": 2.08}}, "charge_e": 1.07, "volume_Å³": 10.1, "moment_μB": 0.0, "atoms_near": "N 0.21 1.88 0.19; N -0.47 -1.79 0.54; N 0.39 0.02 -2.16; N 2.01 -0.45 0.97; Mo 1.57 -2.03 -0.19; N -2.48 1.13 -0.64; Mo 0.18 2.12 -1.83; Mo 0.36 1.90 2.19; N -1.83 -1.51 -1.91; Mo -1.64 0.51 -2.64; N -1.62 1.57 2.26; Mo -1.63 2.74 0.47; Mo -3.21 -0.70 -0.65; Mo -0.84 -3.10 -0.96; Mo 1.62 -1.14 2.73; Mo -1.86 -1.46 2.54; Mo -0.09 -1.80 -3.00; N 3.17 -0.95 -1.39"}, "moving_most_across_the_top": "Mo, 2.6 Å from the guest", "at_the_end": {"neighbours": {"Mo": {"count": 5, "shortest_Å": 2.6, "mean_Å": 2.87}, "N": {"count": 4, "shortest_Å": 2.01, "mean_Å": 2.08}}, "charge_e": 1.09, "volume_Å³": 9.5, "moment_μB": 0.0}, "jump_Å": 2.47, "neighbours_left_behind": 6, "other_atoms_that_moved_over_1_Å": ["Mo 1.4"], "band": [[0.0, 0.0], [0.4, 0.14], [0.7, 0.74], [0.9, 0.88], [1.2, 0.37], [1.4, 0.23], [1.8, 0.5], [2.5, 0.59]], "band's_warnings": ["neb_end_point"], "other_bands'_tops_eV": ["0.90", "1.01", "1.19", "1.43 (unfinished)", "1.51 (unfinished)", "2.02 (unfinished)"], "moved_with_spin": false, "rise_in_the_cell's_pressure_from_start_to_top_GPa": 0.04}}], "run_times": ["a search for paths on the learned potential PET-MAD-S 1.6 (113 atoms): 1,659 s on 16 vCPUs (Intel Xeon).", "r²SCAN relaxations and elastic bands in our DFT code, for a guest in a void, 24 runs (113 atoms): 19 to 153 s each on one H100.", "searches for saddles and their ends with a learned potential, and not DFT, 10 runs (113 atoms): 27 to 249 s each on one shared H100.", "searches for lower electronic states, and single points in r²SCAN, PBEsol and RPBE, in our DFT code, 10 runs (112 to 113 atoms): 31 to 121 s each on one H100.", "a search for paths on the learned potential PET-MAD-S 1.6, 5 runs (113 atoms): 1,053 to 2,068 s each on 4 vCPUs (Intel Xeon).", "r²SCAN relaxation of an element's crystal in our DFT code (2 atoms): 9 s on 8 vCPUs (AMD EPYC).", "PBEsol relaxation of an element's crystal in our DFT code (2 atoms): 6 s on 8 vCPUs (AMD EPYC).", "RPBE relaxation of an element's crystal in our DFT code (2 atoms): 7 s on 8 vCPUs (AMD EPYC).", "searches for lower electronic states, and single points in r²SCAN, PBEsol and RPBE, in our DFT code, 2 runs (112 atoms): 28 to 36 s each on one H200."]}